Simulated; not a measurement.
{"formula": "YRhBC", "space_group": "P4/nmm", "property": "optical response and colour of a metal", "method": {"name": "r²SCAN", "program": "dft", "known_error": "In our tests on 21 metals, its reflectance near 633 nm missed the measured one by 4 percentage points in the median, but by 19 to 28 in copper, TiN and AuAl₂, and in an earlier test by 38 in VN."}, "notes": ["The spectrum is that of independent particles, without local fields or spin–orbit coupling. The free electrons' damping isn't calculated, but taken as 0.1 eV. The transitions between bands are smeared by 0.1 eV, and their lifetimes, which would smooth peaks and dips, are left out.", "A reflectance is a flat surface's at normal incidence, and the colour is that of its mirror reflection in daylight. They and ε are means over polarisations. The film is free-standing and has that mean ε, and the sunlight is AM1.5G. The sphere is far smaller than the wavelength, and a value for a range is a mean over photon energy.", "The lowest plasmon is taken as the first energy at which ε₁ rises through zero with an ε₂ under 2, or under 5 if that zero is sharp. The strongest peak of energy loss can lie far higher. Over 8 eV ε₁ often grazes zero, so the plasmon can be many eV wide, and another zero could have counted. Its energy hasn't been tested against measurement."], "values": {"unscreened_plasma_energy_of_free_electrons_eV": 4.88, "least_unscreened_plasma_energy_over_polarisations_eV": 3.55, "polarisation_of_plasmon_and_onset": "across c", "lowest_plasmon_eV": 13.14, "interband_onset_eV": null, "reflectance_percent": {"450 nm": 47, "550 nm": 45, "633 nm": 48, "650 nm": 50}, "permittivity_at_633_nm": {"ε1": -0.96, "ε2": 13}, "interband_ε2": {"0.5 eV": 26, "0.75 eV": 24, "1 eV": 23, "1.25 eV": 21, "1.5 eV": 17, "2 eV": 12, "3 eV": 10, "5 eV": 5.6}, "plasmonic_quality_−ε1/ε2_at_633_nm": 0.07, "colour_CIELAB": {"L*": 73, "a*": 1, "b*": -1, "C*": 2}, "sunlight_absorbed_by_an_opaque_piece_percent": 44, "daylight_through_a_10_nm_film_percent": 33, "width_of_hyperbolic_range_eV": 0.0, "absorption_of_a_small_sphere_in_water_um2_per_um3": {"400 to 700 nm": 21, "700 to 1350 nm": 6.9}, "mean_interband_ε2_from_800_to_2500_nm": 22}, "structure": {"origin_choice": 2, "cell": {"a": 3.695, "c": 7.752}, "sites": [["Y", "2c", 0.25, 0.25, 0.338], ["Rh", "2a", 0.75, 0.25, 0], ["B", "2c", 0.25, 0.25, 0.8407], ["C", "2c", 0.25, 0.25, 0.6484]], "relaxed_in": "r²SCAN", "starting_structure": "a calculated one from the Alexandria database"}, "ground_state": {"method": "r²SCAN", "program": "dft", "energy_above_hull_meV_per_atom": 33, "magnetic_order": "none"}, "notes_on_the_results": {"notes": ["The free electrons' plasma energy is 4.88 eV (5.4 across c and 3.6 along c). The plasmon is given for light polarised across c, where the crystal conducts best. That polarisation's ε₁ first rises through zero at 3.06 eV, but with an ε₂ of 7.2 that is too damped to count as a plasmon. The lowest zero that is sharp, or has little loss, is the plasmon at 13.14 eV.", "For light polarised across c, the ε₂ of the transitions between bands is already over 1 at 0.3 eV, the lowest energy that is looked at, so no onset is given. A clear window, in which it stays under 1 just above the plasmon, is looked for only where the plasmon lies under 5 eV.", "At 633 nm, depending on the polarisation, it reflects 46% across c and 52% along c, a contrast of 6 points.", "The absorption of a small sphere of it in water has no strong, clear peak between 0.5 and 5 eV, but rises to 66 μm² per μm³ by 5 eV. The sphere's plasmon needs ε₁ near −3.5 and a small ε₂.", "From 3.07 eV to 5.27 eV, ε₁ is negative for one polarisation and positive for another, and that is the widest of several such stretches. But to count as hyperbolic it has to be larger in size than ε₂ in both, and no such range is 0.05 eV wide. Within that stretch it comes nearest at 4.56 eV, where ε is 1.6 + 6.4i across c and −1.9 + 4.2i along c."]}, "run_times": {"this_property": ["r²SCAN single point with independent-particle optics (8 atoms, 576 k-points, 90 bands, k·p interpolation between the k-points): 45 s on 4 vCPUs (Intel Xeon)."]}}